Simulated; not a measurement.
{"formula": "Ba2AlRuO6", "space_group": "R-3m", "property": "refractive index and optical absorption", "method": {"name": "r²SCAN by independent particles, moved to HSE06's gap, without excitons, local fields, phonons or spin–orbit coupling", "program": "dft", "known_error": "We have no test on magnets, and in our tests on 54 other crystals with direct gaps over 1.2 eV, it missed the refractive index measured below the gap by 3% on average."}, "notes": ["In a magnet one shift for all transitions is crude, and those within an ion's own shell, which colour many such crystals, are missing.", "The onsets share the error of HSE06's gap. In our one test on a magnet of a 4d or 5d metal HSE06's gap was about 2 eV wider than the measured one, and in 44 magnetic insulators of 3d metals it missed by 0.7 eV on average.", "Coordinates of k are in the reciprocal axes of the conventional cell.", "The remaining notes are on the crystal's structure and ground state.", "r²SCAN can choose the wrong magnetic order, or give one to a crystal that really has none."], "caution": "The crystal's structure or ground state is in some doubt; see the notes after the results.", "values": {"refractive_index_at_long_wavelengths": 2.28, "electronic_permittivity": 5.19, "refractive_index_at_589_nm": 2.46, "refractive_index_at_589_nm_by_polarisation": {"across c": 2.39, "along c": 2.58}, "birefringence_at_long_wavelengths": 0.11, "birefringence_at_589_nm": 0.19, "abbe_number": null, "onset_of_direct_absorption_at_1_per_μm_eV": 2.78, "onset_above_band_gap_eV": 0.18, "onset_of_direct_absorption_at_10_per_μm_eV": 3.0, "direct_absorption_at_589_nm_per_μm": 0, "efficiency_of_an_ideal_solar_cell_0.5_μm_thick_by_direct_absorption_percent": 7.5}, "structure": {"cell": {"a": 5.692, "c": 27.899}, "sites": [["Ba", "6c", 0, 0, 0.1286], ["Ba", "6c", 0, 0, 0.2857], ["Al", "3a", 0, 0, 0], ["Al", "3b", 0, 0, 0.5], ["Ru", "6c", 0, 0, 0.4084], ["O", "18h", 0.1487, 0.8513, 0.4563], ["O", "18h", 0.1635, 0.8365, 0.039]], "relaxed_in": "r²SCAN", "starting_structure": "a calculated one from the Alexandria database"}, "ground_state": {"method": "r²SCAN", "program": "dft", "energy_above_hull_meV_per_atom": 0, "magnetic_order": "antiferromagnetic"}, "notes_on_the_results": {"notes": ["Every transition is moved up by 1.29 eV, which makes the least direct gap 2.60 eV, as in HSE06. That is also its band gap.", "The transition across r²SCAN's least direct gap, at the zone-boundary point k = (0.5, 0, 0.5), is forbidden or nearly so: its Kane energy 2|p|²/m is under 0.01 eV. No transition at that point up to 3.0 eV higher has a mean Kane energy of 1 eV.", "The polarisations' onsets lie close together: their spread, from where one reaches 1 per μm to where all do, is 0.05 eV.", "Up to 10 eV, the mean ε₂, smoothed by 0.1 eV, has peaks of 7.6 at 3.1 eV, 3.9 at 3.8 eV, 4.1 at 6.7 eV and 4.2 at 8.1 eV.", "The mean index rises by 0.2347 from 656 to 486 nm, for an Abbe number of 6.2, which doesn't count, since the crystal absorbs at or near those wavelengths.", "Sunlight (AM1.5G) offers 5.0 mA/cm² above the band gap of 2.60 eV, of which a film 500 nm thick on a mirror, with no reflection at its front, absorbs 3.6. With only the radiative loss of a perfect absorber with that gap, a film's efficiency would be 7.5%.", "The remaining notes are on the crystal's structure and ground state.", "Without a U, the gap in r²SCAN of a compound with moments on an open d shell can be several times too narrow.", "The ground state leaves out spin–orbit coupling, which is strong on Ru, and can change or remove the moments, and with them the order and any gap."]}, "run_times": {"this_property": ["HSE06 single point (20 atoms, 32 k-points, spin-polarised): 39 s on 16 vCPUs (AMD EPYC).", "r²SCAN single point with independent-particle optics (20 atoms, 196 k-points, 163 bands, k·p interpolation between the k-points, spin-polarised): 72 s on 16 vCPUs (AMD EPYC).", "r²SCAN single point with independent-particle optics (20 atoms, 196 k-points, 1 k-point for the optics, 56 empty bands, spin-polarised): 43 s on 16 vCPUs (AMD EPYC).", "Together these used 41 vCPU-minutes."]}}